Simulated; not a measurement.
{"formula": "CaMnTi8(PO4)12", "space_group": "R-3", "property": "orbital make-up of the electronic states", "method": {"name": "r²SCAN+U (U = 1.7 eV on Mn and 1.4 eV on Ti), with Löwdin's projections of the states", "program": "our DFT code", "known_error": "In our tests on eleven compounds of Cr to Ni, VASP's U, which acts on other orbitals than our DFT code's, gave the d states 1 to 9 points more of the valence edge, in one made the lowest empty state another band's, and moved the d states' centre up by up to 0.4 eV and the anion's p down by up to 0.6 in the five where those were compared, while another choice of orbitals often changes a share by 10 to 60% of itself."}, "notes": ["Our DFT code projects the states on free atoms' orbitals, made orthogonal by Löwdin's method, and our own script averages over energy, so counts and shares are approximate.", "A shell's centre is the mean energy of the middle 80% of its filled states, over all its element's atoms, and its marks are the means around their 10% and 90% points. Its count includes its share of the bonds, so a formally empty shell has one too.", "What a shell has below the lowest energy that is counted, as in the 2s bands of N, O and F, is left out, so its count can be short.", "Energies are from the valence-band top, and states are counted down to −12 eV. A shell may have gaps between its marks, so its centre is a mean and needn't be a level. Weight in a distant band can pull a mark far out, and the centre too.", "The U lowers the filled states of the shell that it acts on and raises the empty ones, so these figures depend on its size.", "The shares of the highest filled and the lowest empty state are means over any states that are degenerate with them. Those within 0.3 eV can differ, since a flatter band nearby can outweigh that state.", "The rest of the states lies in shells that aren't named, such as most elements' outer s, or in no orbital, as between the atoms. Most metals' empty p shells aren't projected on, so their neighbours' counts and shares take in part of that weight.", "The empty d shell of Ca is projected on for the shares, and not for the counts.", "The d shell of Ca is wide enough to take in part of the neighbours' states, so its weight in the filled states can be too high.", "The remaining notes are on the crystal's structure and ground state.", "In our tests on oxides of divalent Mn or Ni, the gap in r²SCAN with a U was mostly too narrow, by up to 1.8 eV.", "r²SCAN+U can choose the wrong magnetic order, or give one to a crystal that really has none."], "caution": "The crystal's structure or ground state is in some doubt; see the notes after the results.", "structure": {"cell": {"a": 8.506, "c": 42.999}, "sites": [["Ca", "3a", 0, 0, 0], ["Mn", "3b", 0, 0, 0.5], ["Ti", "6c", 0, 0, 0.075], ["Ti", "6c", 0, 0, 0.1826], ["Ti", "6c", 0, 0, 0.3205], ["Ti", "6c", 0, 0, 0.4276], ["P", "18f", 0.0037, 0.2871, 0.6253], ["P", "18f", 0.008, 0.2907, 0.1273], ["O", "18f", 0.0168, 0.1948, 0.0976], ["O", "18f", 0.0078, 0.8154, 0.405], ["O", "18f", -0.0037, 0.8186, 0.0438], ["O", "18f", 0.0153, 0.836, 0.5394], ["O", "18f", 0.0277, 0.1996, 0.1561], ["O", "18f", 0.0592, 0.2099, 0.6524], ["O", "18f", 0.0397, 0.2037, 0.7928], ["O", "18f", 0.0605, 0.213, 0.2966]], "relaxed_in": "r²SCAN+U (U = 1.7 eV on Mn and 1.4 eV on Ti)", "starting_structure": "a calculated one from the Materials Project"}, "values": {"filled_shells": {"Mn 3d": {"electrons_per_atom": 5.1, "centre_eV": -1.87, "lower_mark_eV": -4.1, "upper_mark_eV": -0.1}, "Ti 3d": {"electrons_per_atom": 1.9, "centre_eV": -4.13, "lower_mark_eV": -7.4, "upper_mark_eV": -1.5}, "P 3p": {"electrons_per_atom": 1.0, "centre_eV": -5.41, "lower_mark_eV": -6.5, "upper_mark_eV": -2.6}, "O 2p": {"electrons_per_atom": 5.0, "centre_eV": -3.13, "lower_mark_eV": -6.7, "upper_mark_eV": -0.7}}, "shares_within_0.3_eV_of_the_valence_band_top_percent": {"O 2p": 72, "Mn 3d": 24, "Ti 3d": 1, "the rest": 2}, "shares_within_0.3_eV_of_the_conduction_band_bottom_percent": {"Ti 3d": 82, "O 2p": 11, "P 3p": 2, "the rest": 4}, "shares_of_the_highest_filled_state_percent": {"O 2p": 59, "Mn 3d": 37, "Ti 3d": 1, "the rest": 3}, "shares_of_the_lowest_empty_state_percent": {"Ti 3d": 83, "O 2p": 9, "P 3p": 2, "Mn 3d": 1, "the rest": 5}, "other_spins_edge_below_the_valence_band_top_eV": 0.12, "other_spins_edge_above_the_conduction_band_bottom_eV": 0.02, "top_and_bottom_have_opposite_spins": true}, "ground_state": {"method": "r²SCAN+U", "program": "our DFT code", "energy_above_hull_meV_per_atom": 0, "magnetic_order": "ferromagnetic", "kind_of_order_is_decided_in_this_method": false}, "notes_on_the_results": {"notes": ["The remaining notes are on the crystal's structure and ground state.", "The magnetic order is undecided, since the lowest states are too close to rank with confidence. The spins lie 8.5 Å or more apart and hardly couple, so they would be paramagnetic at all but the lowest temperatures."]}, "run_times": {"this_property": ["Our DFT code, r²SCAN+U single point with density of states, 2 runs (70 atoms, 4×4×4 k-mesh, 8×8×8 k-mesh for the density of states, spin-polarised): 6.2 to 17 min each on 16 vCPUs.", "Of these, the runs added for the analysis of the shells (methods run: r²SCAN+U) used 4.6 vCPU-hours.", "Of these, the runs added for the analysis of the band edges (methods run: r²SCAN+U) used 1.7 vCPU-hours.", "A calculation may also rest on runs that weren't added for it."]}}